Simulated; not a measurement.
{"formula": "LaIn(AsO4)2", "space_group": "I-4", "property": "large polarons", "method": {"name": "r²SCAN, by Fröhlich's model and Feynman's solution of it, from the band masses, the Born charges and the vibrations at Γ", "program": "dft", "known_error": "In our tests on six simple semiconductors and halides, the electrons' coupling lay within 20% of the value that follows from measurements in five (listed by Devreese, arXiv:cond-mat/0004497) and was half of it in CuCl (whose measured phonon we took from memory), and holes, edges of d or f bands and compounds of Pb, Bi or Po weren't tested."}, "notes": ["Spin–orbit coupling is left out. Where an edge is made of the levels of In or As, other than s levels, it can change that carrier's mass severalfold, and the other values change with the mass.", "Masses are in electron masses, at the polar phonons' energy from each band edge, and α is the Fröhlich coupling. The model leaves out short-range forces, which can trap a carrier whatever its α.", "Here k is in the reciprocal vectors of the cell that is given.", "The remaining notes are on the crystal's structure and ground state.", "The gap in r²SCAN is typically 20 to 30% too narrow, by our tests."], "structure": {"cell": {"a": 5.015, "c": 11.577}, "sites": [["La", "2a", 0, 0, 0], ["In", "2c", 0, 0.5, 0.25], ["As", "2b", 0, 0, 0.5], ["As", "2d", 0, 0.5, 0.75], ["O", "8g", 0.1339, 0.2489, 0.4194], ["O", "8g", 0.1581, 0.7505, 0.8223]], "relaxed_in": "r²SCAN", "starting_structure": "a calculated one from the Alexandria database"}, "values": {"electron_frohlich_coupling": 1.92, "electron_polaron_binding_meV": 101, "electron_polaron_mass_m_e": 0.49, "hole_frohlich_coupling": 5.33, "hole_polaron_binding_meV": 295, "hole_polaron_mass_m_e": null, "mean_longitudinal_polar_phonon_meV": 51}, "ground_state": {"method": "r²SCAN", "program": "dft", "energy_above_hull_meV_per_atom": 67, "magnetic_order": "none"}, "notes_on_the_results": {"notes": ["ε∞ is 4.02 and ε₀ is 17.5, and 1/ε∞ − 1/ε₀, as a mean over directions, is 0.192. The longitudinal polar modes that screen most lie between 19 and 107 meV. One mean stands for them only roughly.", "Electrons, at Γ: the conductivity mass is 0.34, and α uses ⟨√m⟩² = 0.34. Summed over the polar modes, α is 1.92, and with a mean phonon of 51 meV the length √(ħ/2mω) is 14.7 Å. The polaron is bound by 101 meV, and its mass is 0.49.", "Holes, at Γ: the conductivity mass is 2.8, and α uses ⟨√m⟩² = 2.6, over 2 bands. Summed over the polar modes, α is 5.33, and with a mean phonon of 51 meV the length √(ħ/2mω) is 5.3 Å. The polaron is bound by 295 meV, and its mass is 15. With the band's anisotropy, the coupling is taken to add to the polaron's mass as α = 5.62 would in a round band. The bands' mixing, which is left out, would make the polaron heavier. By direction and band, the masses run from about 0.91 to 5.3 or more, so one mass stands for them only roughly. The polaron's mass counts as no value, since at so strong a coupling it rises steeply with any error in α, and the carrier may trap itself. Another valley at the zone-boundary point k = (0.5, 0.5, 0.5), 0.10 eV further from the gap, is left out."]}, "run_times": {"this_property": ["r²SCAN DFPT Γ-point phonons, permittivity and Born charges with their ground state (12 atoms, 128 k-points, further k-points of its own for the field's response): 54 s on 16 vCPUs (Intel Xeon).", "r²SCAN single point with band energies, 4 runs (12 atoms, 75 k-points): from 13 s (bands at 23 k-points) to 18 s (bands at 49 k-points) on 4 vCPUs (Intel Xeon), summing to 63 s.", "Together these used 19 vCPU-minutes."]}}